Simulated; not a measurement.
{"formula": "C4H20B20Te4", "space_group": "P-1", "property": "spin–orbit splittings at the band edges", "method": {"name": "r²SCAN with spin–orbit coupling", "program": "dft", "known_error": "In our tests on 11 semiconductors with no atom heavier than tellurium, r²SCAN's split-off energies were typically 5% under the measured ones (in Carrier and Wei, arXiv:cond-mat/0403409), while its gaps are usually too narrow, and its spin splittings have had only one test against measurement (Sakano et al., arXiv:1205.3005)."}, "notes": ["The bands, and so the gap, were made self-consistent with spin–orbit coupling, with no atom moved.", "The crystal has an inversion, which with time reversal keeps every level twofold, so no band's spins are split.", "Coordinates of k are in the reciprocal axes of the conventional cell.", "The remaining notes are on the crystal's structure and ground state.", "In a crystal of molecules, the gap in r²SCAN+rVV10 was typically 35 to 45% narrower than by G₀W₀ in our tests."], "structure": {"cell": {"a": 6.688, "b": 8.497, "c": 9.729, "alpha": 83.2, "beta": 79.59, "gamma": 82.36}, "sites": [["C", "2i", 0.1629, 0.3986, 0.2529], ["C", "2i", 0.2619, 0.2738, 0.3782], ["H", "2i", 0.0477, 0.991, 0.7702], ["H", "2i", 0.1011, 0.6369, 0.8852], ["H", "2i", 0.1199, 0.7165, 0.5764], ["H", "2i", 0.1877, 0.0026, 0.4769], ["H", "2i", 0.2328, 0.1234, 0.9609], ["H", "2i", 0.31, 0.4669, 0.0038], ["H", "2i", 0.3607, 0.8168, 0.9544], ["H", "2i", 0.4153, 0.8973, 0.1896], ["H", "2i", 0.4037, 0.8934, 0.6328], ["H", "2i", 0.5241, 0.4475, 0.2495], ["B", "2i", 0.0288, 0.2504, 0.3416], ["B", "2i", 0.0457, 0.2962, 0.1568], ["B", "2i", 0.0796, 0.0951, 0.2283], ["B", "2i", 0.215, 0.0845, 0.3698], ["B", "2i", 0.243, 0.1616, 0.0726], ["B", "2i", 0.2903, 0.3575, 0.0905], ["B", "2i", 0.3474, 0.0317, 0.2041], ["B", "2i", 0.4219, 0.349, 0.235], ["B", "2i", 0.4594, 0.1461, 0.304], ["B", "2i", 0.4783, 0.1962, 0.1206], ["Te", "2i", 0.0723, 0.6515, 0.2691], ["Te", "2i", 0.3028, 0.344, 0.5777]], "relaxed_in": "r²SCAN+rVV10", "starting_structure": "a calculated one from the Materials Project"}, "values": {"r²SCAN_gap_without_the_coupling_eV": 2.48, "r²SCAN_gap_with_the_coupling_eV": 2.47, "valence_top_at": "zone-boundary point k = (0.5, 0.5, 0)", "conduction_bottom_at": "near k = (0.11, 0.43, 0.31)", "valence_spin_splitting_meV": 0, "valence_spin_splitting_coefficient_α_eV_Å": 0, "conduction_spin_splitting_meV": 0, "conduction_spin_splitting_coefficient_α_eV_Å": 0}, "ground_state": {"method": "r²SCAN+rVV10", "program": "dft", "energy_above_hull_meV_per_atom": 97, "magnetic_order": "none"}, "notes_on_the_results": {"notes": ["Without the coupling, neither edge is a threefold level that lies clear of the other bands, so no split-off energy is given."]}, "run_times": {"this_property": ["r²SCAN single point, 2 runs (48 atoms): 10 s (18 k-points) and 19 s (84 k-points) on 16 vCPUs (AMD EPYC).", "r²SCAN single point with band energies, 3 runs (48 atoms, 18 k-points): from 15 s (bands at 30 k-points) to 21 s (bands at 66 k-points) on 16 vCPUs (AMD EPYC), summing to 57 s.", "r²SCAN+SOC single point with band energies (48 atoms, 18 k-points, with a search for the band edges over many further k-points): 23 s on 16 vCPUs (AMD EPYC).", "Together these used 29 vCPU-minutes."]}}